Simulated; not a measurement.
{"formula": "Y3Ga5O12", "space_group": "Ia-3d", "property": "the electronic and static permittivities, Born charges and optical vibrations at Γ", "method": {"name": "the dielectric response, starting from the crystal as relaxed in r²SCANh", "program": "our DFT code", "run_in": "r²SCANh", "as_run": ["Our DFT code calculated the response to a field and the vibrations at Γ by perturbation theory in r²SCANh, for the relaxed crystal. The force constants come from a coarser k-mesh than usual, and are corrected by the change that r²SCAN shows between the two."], "by_quantity": ["birefringence: r²SCANh, of the electrons alone, at long wavelengths; in size", "refractive index: r²SCANh, of the electrons alone, at long wavelengths"], "in_general": "Perturbation theory gives the electronic permittivity and, except in most magnets, the Born charges. Where it can't take the ground state's functional, another stands in. Harmonic vibrations give the ions' part. Against measurements, r²SCAN's electronic permittivity was typically 5% off (HSE06's 2%), at worst 31% high or 66% low, and the top frequency 3%. Across 120 crystals, r²SCAN's static permittivity was typically 4% off below 20, and 21% above. Our DFT code gives the electrons' response and force constants. A repeat uses VASP. Our own scripts take slopes where runs give only forces or Berry phases, impose symmetry and sum rules, find the modes, and apply Gonze and Lee's formulas."}, "notes": ["Our DFT code calculated the response to a field and the vibrations at Γ by perturbation theory in r²SCANh, for the relaxed crystal. The force constants come from a coarser k-mesh than usual, and are corrected by the change that r²SCAN shows between the two."], "values": {"electronic_permittivity": 3.68, "static_permittivity": 12.1, "refractive_index": 1.918, "birefringence": 0, "lowest_optical_vibration_at_Γ_in_cm⁻¹": 107, "highest_vibration_at_Γ_without_the_longitudinal_shift_in_cm⁻¹": 764, "highest_vibration_at_Γ_with_the_longitudinal_shift_in_cm⁻¹": 764}, "structure": {"cell": {"a": 12.251}, "sites": [["Y", "24c", 0.125, 0, 0.25], ["Ga", "16a", 0, 0, 0], ["Ga", "24d", 0.375, 0, 0.25], ["O", "96h", 0.0277, 0.0551, 0.6499]], "relaxed_in": "r²SCANh", "starting_structure": "a measured one from the Crystallography Open Database"}, "notes_on_the_results": {"notes": ["Electronic permittivity ε∞, with the ions held: 3.68. Well below the gap and above the vibrations, the mean gives a refractive index of 1.918.", "Born charges in e, as means over directions: Y +3.75, Ga1 +3.33, Ga2 +2.78 (principal values +2.60, +2.60 and +3.12), O −2.19 (principal values −2.51, −2.07 and −1.99).", "Static permittivity, with the ions free and the cell held: 12.1. Of the 8.46 that the ions add to the mean, 3.23 comes from the vibration at 329 cm⁻¹ (kinetic energy 53% O, 26% Ga and 21% Y), 1.04 from that at 372 cm⁻¹ (72% O and 25% Ga) and 0.74 from that at 378 cm⁻¹ (72% O and 27% Ga). The lowest vibration that adds 0.1 or more is at 113 cm⁻¹ (75% Ga and 19% O), and adds 0.20. The polar vibrations' mean frequency, weighted by what each adds and taken over inverse squares, is 268 cm⁻¹.", "Optical vibrations at Γ, without the longitudinal shift, run from 107 to 764 cm⁻¹, and number 237. The lowest one's kinetic energy is 64% Y, 24% Ga and 12% O, and the highest one's 89% O. With the field that a long polar wave brings, the polar vibrations reach 731 cm⁻¹ at most, so the highest frequency is still the 764 of one that isn't polar."]}, "run_times": {"this_calculation": ["Our DFT code, r²SCANh DFPT Γ-point phonons with their ground state (80 atoms, 2×2×2 k-mesh): 3.7 h on 32 vCPUs (AMD EPYC).", "Our DFT code, r²SCAN DFPT Γ-point phonons with their ground state, 2 runs (80 atoms): 39 min (2×2×2 k-mesh) and 65 min (3×3×3 k-mesh) on 16 vCPUs (Intel Xeon).", "Our DFT code, r²SCANh single point (80 atoms, 2×2×2 k-mesh): 5.0 min on 16 vCPUs (AMD EPYC).", "Our DFT code, r²SCANh DFPT permittivity and Born charges with their ground state (80 atoms, 2×2×2 k-mesh): 17 min on 32 vCPUs (Intel Xeon).", "Together these used 155 vCPU-hours."]}}